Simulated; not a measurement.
{"title": "Si₂H₅* + H* → SiH₂* + SiH₄(g), at two bonded surface atoms (Ge–Si₂H₅ and Ge–H) on otherwise H-covered Si(110)", "sort": "elimination from an adsorbed fragment", "process": "epitaxy on Si from the vapour, or its doping, pretreatment or contamination", "equation": "Si₂H₅* + H* → SiH₂* + SiH₄(g)", "surface": "H-covered Si(110): unreconstructed. Each dangling bond bears H, except at the reacting site. The site is two bonded surface atoms (Ge and Ge), of which the first bears Si₂H₅ and the second H. In the equation, * marks a group on the surface.", "series": [{"series": "elimination from an adsorbed fragment, as the reaction changes (crystal: Si; face: (110); cover of the other sites: H; site: two bonded surface atoms; site's atoms: Ge and Ge)", "what_changes": "the reaction", "here": "Si₂H₅* + H* → SiH₂* + SiH₄(g), at two bonded surface atoms (Ge–Si₂H₅ and Ge–H)"}, {"series": "elimination from an adsorbed fragment, as the face changes (reaction: Si₂H₅* + H* → SiH₂* + SiH₄(g); crystal: Si; cover of the other sites: H; site's atoms: Ge and Ge)", "what_changes": "the face", "here": "(110), at two bonded surface atoms (Ge–Si₂H₅ and Ge–H)"}, {"series": "elimination from an adsorbed fragment, as the site's atoms change (reaction: Si₂H₅* + H* → SiH₂* + SiH₄(g); crystal: Si; face: (110); cover of the other sites: H; site: two bonded surface atoms)", "what_changes": "the site's atoms", "here": "at two bonded surface atoms (Ge–Si₂H₅ and Ge–H)"}], "method": {"slab": "The slab has 5 atomic layers, and was built at the bulk's r²SCAN+rVV10 lattice constants. Its lowest layer is held, as is the underside's ending of H. The top's reconstruction and cover were chosen, and weren't tested against others. For this record DFT relaxed all but the 24 held atoms of the slab's 90 (Ge₂Si₆₀H₂₈), in a periodic cell of 11.53 by 10.87 Å at 90° (1.25 nm²) that is 27.5 Å high. Any DFT that went into making the slab beforehand, as for its lattice constants, was done in our DFT code, another plane-wave PAW code.", "dft": "Plane-wave PAW DFT in VASP 6.6.1, with a cutoff of 500 eV, a 2×2 mesh of k-points shifted from Γ by 0.5 and 0.5 of a step, Gaussian smearing of 0.02 eV and a dipole correction. Each gas is one molecule in a box, at the same cutoff. The PAW datasets are VASP's Ge_d, H_GW and Si, whose projectors are applied in real space on slabs. Structures were converged on r²SCAN+rVV10's own forces, to 0.03 eV/Å unless a doubt says otherwise, by our optimiser, in which a learned potential only chooses the next point. Each energy is then a single point from a fresh start, with its total moment held at a whole number. Where a closed shell on a slab had orbitals that polarise easily, or a narrow gap, a start with opposed moments was tried too, and a triplet if that won, if the gap was narrow or, in r²SCAN+rVV10, if one atom had filled and empty levels close together. A molecule with a small gap was tried at other total moments. Other methods began from r²SCAN+rVV10's moments, and on a slab kept an open shell's total. The lowest state is given, and that search can miss a lower one. The values in HSE06-D3(BJ), rev-vdW-DF2 and RPBE are such single points on r²SCAN+rVV10's structures, and not those methods' own minima or saddles. RPBE has no dispersion term, so can put a state that dispersion binds, as it does a large adsorbed molecule, far too high. Short launches in RPBE start each run, seed its spins, and print the charges of r²SCAN+rVV10's orbitals, which they then hold still. Their energies and forces, of which VASP can warn, aren't used.", "search": "Paths were searched with the potential PET-MAD (PET-MAD-S 1.6, learned from r²SCAN without spin), with D3(BJ) added. From 2 choices of reacting atoms it relaxed 96 poses with the bonds half made, tried to climb from 5 of them to saddles, and drove the bonds from 10 other starts, and found 9 paths, repeats included. The choices were of these sorts: the group's SiH₃ leaves with the other site's H; the group's SiH₃ leaves with the other site's H, and its Si atom bonds to that site. 3 of the lowest paths were then tried in DFT. The record gives one that runs downhill from the gas if there is one, and otherwise the lowest, preferring those without side reactions. Each saddle has a negative curvature in DFT, and was followed down on both sides. A lower path, or another reaction altogether, may exist.", "clusters": "A value “on a cluster” is the slab's in HSE06-D3(BJ), plus the named method's less HSE06-D3(BJ)'s on H14Ge2Si4, which is cut from each structure around the reacting atoms, with H on its 7 cut bonds. A gas is its own cluster. Those runs are PySCF's, all-electron and scalar-relativistic (X2C), with density fitting and no counterpoise correction. The functionals are in x2c-TZVPPall with added diffuse functions, and the VV10 and rVV10 terms are evaluated on densities that were converged without them. CCSD(T) is on restricted Hartree–Fock orbitals in x2c-TZVPPall, with a frozen core, and without the empty natural orbitals that MP2 and HSE06 hardly fill. MP2 adds those orbitals and the step to x2c-QZVPPall with diffuse functions, without extrapolating. Whatever the cluster leaves out, such as most of a molecule's binding by dispersion, stays the hybrid's. As a test of the cut, the change from r²SCAN+rVV10 to HSE06-D3(BJ) in the barrier differs by 0.01 eV between cluster and slab, or 1% of that value. In six other cases, ωB97M-V's values on a cluster lay a mean 0.07 eV (6%) from its values on the whole slab in our DFT code, mostly binding more, and 0.19 eV (25%) for one adsorption.", "zero_point_terms": "They are harmonic, from the vibrations of 13 atoms at and around the reacting bonds, with all the others held. Each is for r²SCAN+rVV10's own states, and needn't suit a method whose value is between others. DFT's are from central differences of 0.03 Å, which soften the turning of an X–H, so that a free H₂'s or HF's reads up to about 200i cm⁻¹. "}, "known_errors": ["This sort of step hasn't been checked against measurements. Where 17 of our saddles' energies from the gas were set against experiments, mostly for small molecules on silicon and metals, r²SCAN+rVV10 was off by 0.38 eV on average (70% of their mean size), and too low in 16. On the same structures the error was 0.30 eV (55%) in rev-vdW-DF2, 0.28 eV (51%) in RPBE. These checks, and any counts of repeated searches, are from calculations in our DFT code, another code. On our DFT code's structures for 81 cases, VASP's barriers and energies differed from that code's by a mean 0.016 eV in r²SCAN+rVV10 (1.4% of their mean size), by 0.009 eV or less in HSE06-D3(BJ) and RPBE (under 1%), and by 0.031 eV in rev-vdW-DF2 (3%). In the 38 quickest of 64 cases that were repeated whole, r²SCAN+rVV10's values differed by a median 0.013 eV (1%). But three of those searches ended with another path or site, and had values up to fourfold, or 1.5 eV, apart.", "In 94 random steps of this kind, a second search with two to four times the tries found a path more than 0.1 eV lower, or one with no barrier, in 6, where barriers averaged 1.0 eV. Six slower ones hadn't ended, and neither search can find a mechanism that wasn't among its routes.", "In our DFT code, a finer k-mesh moved barriers and reaction energies by under 0.01 eV on average (under 1%), and by 0.17 eV at most.", "Energies are electronic ones, extrapolated to no smearing, with no zero-point, thermal or entropy terms and no spin–orbit coupling. They hold for this slab and coverage, and the slab's size wasn't varied for this case."], "doubts": ["Some of these results are doubtful; see the notes after them."], "reacting_bonds": {"site_and_mechanism": "the group's SiH₃ leaves with the other site's H, and its Si atom bonds to that site", "bonds_to_form": ["Si85–H83", "Si84–Ge2"], "bonds_to_break": ["Si84–Si85", "Ge2–H83"]}, "outcome": "One saddle was found on the path.", "values": [{"quantity": "barrier", "definition": "The energy of the saddle less that of the surface before the step.", "eV": {"r²SCAN+rVV10": 2.67, "CCSD(T) on a cluster": 2.8, "HSE06-D3(BJ)": 2.62, "rev-vdW-DF2": 2.38, "RPBE": 2.54, "ωB97M-V on a cluster": 2.68}, "agreement": "The slab's 3 methods with dispersion span 0.29 eV, or 11% of r²SCAN+rVV10's value.", "zero_point_term_to_add_eV": {"r²SCAN+rVV10": -0.08}}, {"quantity": "reverse barrier", "definition": "The energy of the saddle less that of the path's end.", "eV": {"r²SCAN+rVV10": 1.28, "CCSD(T) on a cluster": 1.4, "HSE06-D3(BJ)": 1.14, "rev-vdW-DF2": 1.06, "RPBE": 1.27, "ωB97M-V on a cluster": 1.23}, "agreement": "The slab's 3 methods with dispersion span 0.22 eV, or 17% of r²SCAN+rVV10's value.", "zero_point_term_to_add_eV": {"r²SCAN+rVV10": -0.06}}, {"quantity": "reaction energy", "definition": "The energy of the products apart less that of the surface before the step. It's negative where the step releases energy. The surface after was relaxed from this path's end, and may not be in its lowest form.", "eV": {"r²SCAN+rVV10": 1.56, "CCSD(T) on a cluster": 1.61, "HSE06-D3(BJ)": 1.72, "rev-vdW-DF2": 1.5, "RPBE": 1.17, "ωB97M-V on a cluster": 1.66}, "agreement": "The slab's 3 methods with dispersion agree on the sign, and span 0.22 eV, or 14% of r²SCAN+rVV10's value. RPBE, without dispersion, has the same sign as r²SCAN+rVV10.", "zero_point_term_to_add_eV": {"r²SCAN+rVV10": -0.04}}, {"quantity": "reaction energy before anything leaves", "definition": "The energy of the path's end less that of the surface before the step.", "eV": {"r²SCAN+rVV10": 1.39, "CCSD(T) on a cluster": 1.4, "HSE06-D3(BJ)": 1.48, "rev-vdW-DF2": 1.31, "RPBE": 1.27, "ωB97M-V on a cluster": 1.44}, "agreement": "The slab's 3 methods with dispersion agree on the sign, and span 0.17 eV, or 12% of r²SCAN+rVV10's value. RPBE, without dispersion, has the same sign as r²SCAN+rVV10.", "zero_point_term_to_add_eV": {"r²SCAN+rVV10": -0.02}}, {"quantity": "desorption energy of what leaves", "definition": "The energy of the products apart less that of the path's end. It includes the surface's relaxation afterwards, and no barrier to it was searched for.", "eV": {"r²SCAN+rVV10": 0.17, "CCSD(T) on a cluster": 0.21, "HSE06-D3(BJ)": 0.24, "rev-vdW-DF2": 0.19, "RPBE": -0.1, "ωB97M-V on a cluster": 0.22}, "agreement": "The slab's 3 methods with dispersion agree on the sign, and span 0.07 eV, or 41% of r²SCAN+rVV10's value. RPBE, without dispersion, has the opposite sign to r²SCAN+rVV10.", "zero_point_term_to_add_eV": {"r²SCAN+rVV10": -0.02}}], "rate_constants": {"about": "log₁₀ of rates in s⁻¹ over one saddle at one site, by harmonic transition-state theory. Each takes its method's energies, and r²SCAN+rVV10's quantum vibrations of the atoms that the zero-point terms cover, with those under 50 cm⁻¹ raised to that. The spread is that of the methods with dispersion. It isn't the whole error, since tunnelling, other paths, anharmonic motion and the other atoms' entropy are left out. None is given where a barrier is too low for the theory, or from a molecule that the method binds by under 3kT. They haven't been checked against measurements, and aren't rates of growth or etching.", "tables": [{"of": "From the surface before the step over the saddle.", "rates": [{"celsius": 400, "log10_per_second": {"r²SCAN+rVV10": -5.7, "CCSD(T) on a cluster": -6.7, "HSE06-D3(BJ)": -5.3, "rev-vdW-DF2": -3.5, "RPBE": -4.7, "ωB97M-V on a cluster": -5.7}, "spread_in_decades": 3.2}, {"celsius": 600, "log10_per_second": {"r²SCAN+rVV10": -1.2, "CCSD(T) on a cluster": -1.9, "HSE06-D3(BJ)": -0.9, "rev-vdW-DF2": 0.5, "RPBE": -0.4, "ωB97M-V on a cluster": -1.2}, "spread_in_decades": 2.4}, {"celsius": 800, "log10_per_second": {"r²SCAN+rVV10": 1.7, "CCSD(T) on a cluster": 1.1, "HSE06-D3(BJ)": 1.9, "rev-vdW-DF2": 3.1, "RPBE": 2.3, "ωB97M-V on a cluster": 1.7}, "spread_in_decades": 2.0}, {"celsius": 1000, "log10_per_second": {"r²SCAN+rVV10": 3.7, "CCSD(T) on a cluster": 3.1, "HSE06-D3(BJ)": 3.8, "rev-vdW-DF2": 4.8, "RPBE": 4.2, "ωB97M-V on a cluster": 3.6}, "spread_in_decades": 1.7}]}, {"of": "Backwards from the path's end over the saddle. The molecule can desorb instead, so this doesn't rank gases by how readily they react.", "rates": [{"celsius": 400, "log10_per_second": {"r²SCAN+rVV10": null, "CCSD(T) on a cluster": 1.8, "HSE06-D3(BJ)": 3.7, "rev-vdW-DF2": null, "RPBE": null, "ωB97M-V on a cluster": 3.0}}]}]}, "notes": ["HSE06-D3(BJ)'s exact exchange is on VASP's coarser grid (PRECFOCK = Fast). "], "states": {"about": "All of these are r²SCAN+rVV10's, unless a key names another method. An atom's number is its place in the cell, and a bonded neighbour is any atom within about 1.3 times the sum of the covalent radii, which at a saddle can be a mere contact. Energies count from the surface before the step, with any arriving gas far away. An imaginary wavenumber is from DFT's curvature along a direction that the optimiser's model gave, so its size is roughly a lower limit. Stiff vibrations are the harmonic ones above 1300 cm⁻¹, of the atoms around the reacting bonds alone. A slab's gap and edges are those of the whole thin slab at its k-points, surface states and underside included, so they aren't the material's own. Those points omit Γ, so they can overstate even the slab's gap, and serve only to compare states. Where a molecule has no bound empty level, its LUMO is a state of its box. The dipole is the whole cell's, and is positive where its positive end is on top. Bader's charges are left out where their basins were doubtful, and on a slab with covalent bonds between like atoms, where their signs can mislead. Hirshfeld's are on another scale, and are usually several times smaller. ", "in_order": [{"state": "the surface before the step", "is": "a minimum", "energy_eV": 0.0, "lengths_Å": {"Si85–H83": 4.1, "Si84–Ge2": 3.71, "Si84–Si85": 2.34, "Ge2–H83": 1.54}, "stiff_vibrations_per_cm": [2050, 2152, 2187, 2201, 2211, 2215, 2220], "bonded_neighbours_Å": {"Ge2": "H83 1.54, Si14 2.37, Si4 2.38, Ge5 2.43", "H83": "Ge2 1.54", "Si84": "H89 1.48, H90 1.49, Si85 2.34, Ge5 2.39", "Si85": "H88 1.48, H87 1.48, H86 1.49, Si84 2.34"}, "hirshfeld_charges_e": {"Ge2": 0.05, "H83": -0.06, "Si84": 0.14, "Si85": 0.21}, "gap_eV": {"r²SCAN+rVV10": 2.04, "HSE06-D3(BJ)": 2.48}, "band_edges_from_the_vacuum_eV": {"r²SCAN+rVV10": {"highest_filled": -5.29, "lowest_empty": -3.25}, "HSE06-D3(BJ)": {"highest_filled": -5.54, "lowest_empty": -3.06}}, "dipole_e_Å": 0.0}, {"state": "the path's start", "is": "a minimum", "energy_eV": 0.0, "lengths_Å": {"Si85–H83": 3.25, "Si84–Ge2": 3.91, "Si84–Si85": 2.34, "Ge2–H83": 1.54}}, {"state": "the saddle", "is": "a saddle", "energy_eV": 2.67, "lengths_Å": {"Si85–H83": 1.52, "Si84–Ge2": 3.28, "Si84–Si85": 3.54, "Ge2–H83": 2.09}, "angles_deg": {"Si84–Si85–H83": 77, "Ge2–H83–Si85": 142, "Si85–Si84–Ge2": 60, "H83–Ge2–Si84": 79}, "stiff_vibrations_per_cm": [1928, 2054, 2096, 2174, 2176, 2257, 2279], "bonded_neighbours_Å": {"Ge2": "Si4 2.37, Si14 2.39, Ge5 2.41", "H83": "Si85 1.52", "Si84": "H90 1.51, H89 1.51, Ge5 2.41", "Si85": "H88 1.47, H86 1.47, H87 1.49, H83 1.52"}, "hirshfeld_charges_e": {"Ge2": 0.12, "H83": -0.08, "Si84": 0.02, "Si85": 0.29}, "gap_eV": {"r²SCAN+rVV10": 0.7, "HSE06-D3(BJ)": 1.1}, "dipole_e_Å": -0.18}, {"state": "the path's end", "is": "a minimum", "energy_eV": 1.39, "lengths_Å": {"Si85–H83": 1.48, "Si84–Ge2": 2.35, "Si84–Si85": 4.39, "Ge2–H83": 3.73}, "stiff_vibrations_per_cm": [2150, 2193, 2221, 2225, 2232, 2236, 2239], "bonded_neighbours_Å": {"Ge2": "Si84 2.35, Si14 2.36, Si4 2.37, Ge5 2.51", "H83": "Si85 1.48", "Si84": "H89 1.48, H90 1.48, Ge5 2.35, Ge2 2.35", "Si85": "H88 1.48, H86 1.48, H87 1.48, H83 1.48"}, "hirshfeld_charges_e": {"Ge2": -0.04, "H83": -0.08, "Si84": 0.18, "Si85": 0.28}, "gap_eV": {"r²SCAN+rVV10": 1.76, "HSE06-D3(BJ)": 2.15}, "dipole_e_Å": 0.06}, {"state": "the surface after the step", "is": "a minimum", "lengths_Å": {"Si84–Ge2": 2.35}, "stiff_vibrations_per_cm": [2150, 2193, 2225], "bonded_neighbours_Å": {"Ge2": "Si84 2.35, Si14 2.36, Si4 2.37, Ge5 2.51", "Si84": "H90 1.48, H89 1.48, Ge5 2.35, Ge2 2.35"}, "hirshfeld_charges_e": {"Ge2": -0.04, "Si84": 0.18}, "gap_eV": {"r²SCAN+rVV10": 1.76, "HSE06-D3(BJ)": 2.15}, "band_edges_from_the_vacuum_eV": {"r²SCAN+rVV10": {"highest_filled": -4.94, "lowest_empty": -3.18}, "HSE06-D3(BJ)": {"highest_filled": -5.15, "lowest_empty": -2.99}}, "dipole_e_Å": 0.06}, {"state": "the leaving gas", "is": "a molecule of SiH₄", "lengths_Å": {"Si85–H83": 1.48}, "stiff_vibrations_per_cm": [2233, 2243, 2243, 2244], "bonded_neighbours_Å": {"H83": "Si85 1.48", "Si85": "H87 1.48, H83 1.48, H86 1.48, H88 1.48"}, "hirshfeld_charges_e": {"H83": -0.07, "Si85": 0.29}, "homo_lumo_gap_eV": {"r²SCAN+rVV10": 8.76, "HSE06-D3(BJ)": 9.02}}]}, "structures": {"about": "Positions in Å of the reacting groups and the atoms that hold them, with the vacuum along +z. The slab is periodic in its plane, so two bonded atoms may be printed a cell apart. The minima and saddles are r²SCAN+rVV10's.", "the path's start": "Ge2 3.81 1.34 14.88; Si4 1.89 2.72 14.88; Ge5 5.79 2.73 14.96; Si14 3.84 -0.02 12.94; H83 3.79 0.42 16.12; Si84 5.98 3.66 17.16; Si85 4.91 2.19 18.62; H86 3.44 2.18 18.36; H87 5.43 0.81 18.42; H88 5.14 2.59 20.03; H89 7.43 3.72 17.50; H90 5.42 5.03 17.31", "the saddle": "Ge2 3.91 1.57 14.65; Si4 1.87 2.75 14.90; Ge5 5.88 2.89 15.06; Si14 3.82 -0.08 12.93; H83 3.86 0.01 16.04; Si84 5.07 3.07 17.32; Si85 3.96 -0.28 17.53; H86 2.90 0.51 18.19; H87 3.69 -1.74 17.69; H88 5.33 0.04 17.95; H89 6.41 3.11 18.03; H90 4.64 4.51 17.41", "the path's end": "Ge2 3.79 1.31 14.87; Si4 1.91 2.76 14.82; Ge5 5.82 2.78 14.86; Si14 3.85 -0.09 12.97; H83 3.61 -0.78 17.95; Si84 4.82 2.04 16.86; Si85 4.21 -1.88 18.75; H86 3.57 -1.93 20.08; H87 4.00 -3.16 18.04; H88 5.66 -1.63 18.91; H89 5.74 1.22 17.67; H90 3.91 2.87 17.69"}, "notes_on_the_results": {"doubts": ["Another proposed path, which might be lower, came to nothing in DFT. It reacted in another way first."]}, "run_times": ["relaxations with the learned potential PET-MAD and D3(BJ) (90 atoms): 27 s on 8 vCPUs (AMD EPYC).", "search for the step's paths with the learned potential PET-MAD and D3(BJ) (90 atoms): 3,637 s on 16 vCPUs (AMD EPYC).", "single points of a molecule or a capped cluster in HSE06-D3(BJ), ωB97M-V, r²SCAN+rVV10, in a triple-zeta basis, in PySCF, 5 runs (5 to 20 atoms): 15 to 206 s each on 8 vCPUs (AMD EPYC, Intel Xeon).", "CCSD(T) of a molecule or a capped cluster in a triple-zeta basis, with MP2 in a quadruple-zeta one, in PySCF, 4 runs (15 to 20 atoms): 247 to 667 s each on 16 vCPUs (AMD EPYC, Intel Xeon).", "CCSD(T) of a molecule or a capped cluster in a triple-zeta basis, with MP2 in a quadruple-zeta one, in PySCF (5 atoms): 12 s on 8 vCPUs (AMD EPYC)."]}